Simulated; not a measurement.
{"series": "Core levels of the products of the adsorption of butanal on hydroxylated crystalline oxides", "what_changes": "the oxide", "about": "These values are gathered from the members' own records, and the series may have further members that aren't given here. A pair of members is compared in the methods that have both. The methods disagree on it if two put it in opposite orders, each by more than any stated margin, and it's otherwise too close to tell if one is within that margin. Signs are counted likewise. A percentage is null where the mean size is within the margin. Agreement between methods doesn't show that they're right.", "quantities": [{"quantity": "O 1s binding energy from the clean face's vacuum level, in eV", "methods_and_checks": ["Plane-wave PAW DFT in VASP 6.6.1, as the difference of total energies with and without a core hole, corrected on a surface for the hole's periodic images. Each functional takes the same structure, which r²SCAN+rVV10 in our DFT code relaxed, mostly from a learned potential's proposal. Each element's binding energies are tied to one measured line, so the functionals' agreement on their size shows little, and it's their changes between members that test them. The runs have a frozen core, and on our test molecules r²SCAN's 2p shifts of Al, Si, P and S were on average 6 to 7% larger than all-electron PySCF's, by up to 0.6 eV, and some metals' were off by as large a share or more. A small shift whose initial- and final-state parts nearly cancel can be off by a larger one. A member with unlike atoms of an element gives the sort that its note names. Unless the quantity names an element, that atom can be of another element from one member to the next, as the one that binds comes first. Outside metals each face has its own zero, its vacuum level, so a change of binding energy between faces includes that of their potentials, and spectra wouldn't show it as it stands. Members can differ in their site and coverage, and their own records have the known errors."], "members": [{"member": "α-cristobalite SiO₂(101) with 4.9 single silanols per nm²", "note": "1s of O in C4H8O, bonded to C, and to Si of the surface; its sort is unchecked against measurements", "r²SCAN": 537.78, "HSE06": 537.77, "PBEsol": 537.81}, {"member": "hydroxylated anatase TiO₂(001), with 4.7 terminal OH per nm²", "note": "1s of O in C4H8O, bonded to C, and to Ti of the surface", "r²SCAN": 536.83, "HSE06": 536.85, "PBEsol": 536.91}], "agreement": {"margin": 0.1, "all methods": {"on_each_member's_sign": {"agree": 2, "disagree": 0}, "on_each_pair's_order": {"agree": 1, "disagree": 0}}, "HSE06 against r²SCAN": {"on_each_member's_sign": {"agree": 2, "disagree": 0}, "on_each_pair's_order": {"agree": 1, "disagree": 0}, "mean_difference": 0.005, "mean_absolute_difference_as_percent_of_the_mean_size": 0.0, "mean_absolute_difference_in_changes_between_members_as_percent_of_their_mean_size": 3.2}, "PBEsol against r²SCAN": {"on_each_member's_sign": {"agree": 2, "disagree": 0}, "on_each_pair's_order": {"agree": 1, "disagree": 0}, "mean_difference": 0.055, "mean_absolute_difference_as_percent_of_the_mean_size": 0.0, "mean_absolute_difference_in_changes_between_members_as_percent_of_their_mean_size": 5.3}}}, {"quantity": "shift from free butanal's O bonded to C, in eV", "methods_and_checks": ["Plane-wave PAW DFT in VASP 6.6.1, as the difference of total energies with and without a core hole, corrected on a surface for the hole's periodic images. Each functional takes the same structure, which r²SCAN+rVV10 in our DFT code relaxed, mostly from a learned potential's proposal. Each element's binding energies are tied to one measured line, so the functionals' agreement on their size shows little, and it's their changes between members that test them. The runs have a frozen core, and on our test molecules r²SCAN's 2p shifts of Al, Si, P and S were on average 6 to 7% larger than all-electron PySCF's, by up to 0.6 eV, and some metals' were off by as large a share or more. A small shift whose initial- and final-state parts nearly cancel can be off by a larger one. A member with unlike atoms of an element gives the sort that its note names. Unless the quantity names an element, that atom can be of another element from one member to the next, as the one that binds comes first. Outside metals each face has its own zero, its vacuum level, so a change of binding energy between faces includes that of their potentials, and spectra wouldn't show it as it stands. Members can differ in their site and coverage, and their own records have the known errors."], "members": [{"member": "α-cristobalite SiO₂(101) with 4.9 single silanols per nm²", "note": "1s of O in C4H8O, bonded to C, and to Si of the surface; counted from free butanal's O bonded to C; its sort is unchecked against measurements", "r²SCAN": -0.42, "HSE06": -0.44, "PBEsol": -0.48}, {"member": "hydroxylated anatase TiO₂(001), with 4.7 terminal OH per nm²", "note": "1s of O in C4H8O, bonded to C, and to Ti of the surface; counted from free butanal's O bonded to C", "r²SCAN": -1.37, "HSE06": -1.35, "PBEsol": -1.38}], "agreement": {"margin": 0.1, "all methods": {"on_each_member's_sign": {"agree": 2, "disagree": 0}, "on_each_pair's_order": {"agree": 1, "disagree": 0}}, "HSE06 against r²SCAN": {"on_each_member's_sign": {"agree": 2, "disagree": 0}, "on_each_pair's_order": {"agree": 1, "disagree": 0}, "mean_difference": 0.0, "mean_absolute_difference_as_percent_of_the_mean_size": 2.2, "mean_absolute_difference_in_changes_between_members_as_percent_of_their_mean_size": 4.2}, "PBEsol against r²SCAN": {"on_each_member's_sign": {"agree": 2, "disagree": 0}, "on_each_pair's_order": {"agree": 1, "disagree": 0}, "mean_difference": -0.035, "mean_absolute_difference_as_percent_of_the_mean_size": 3.9, "mean_absolute_difference_in_changes_between_members_as_percent_of_their_mean_size": 5.3}}}, {"quantity": "C 1s binding energy from the clean face's vacuum level, in eV", "methods_and_checks": ["Plane-wave PAW DFT in VASP 6.6.1, as the difference of total energies with and without a core hole, corrected on a surface for the hole's periodic images. Each functional takes the same structure, which r²SCAN+rVV10 in our DFT code relaxed, mostly from a learned potential's proposal. Each element's binding energies are tied to one measured line, so the functionals' agreement on their size shows little, and it's their changes between members that test them. The runs have a frozen core, and on our test molecules r²SCAN's 2p shifts of Al, Si, P and S were on average 6 to 7% larger than all-electron PySCF's, by up to 0.6 eV, and some metals' were off by as large a share or more. A small shift whose initial- and final-state parts nearly cancel can be off by a larger one. A member with unlike atoms of an element gives the sort that its note names. Unless the quantity names an element, that atom can be of another element from one member to the next, as the one that binds comes first. Outside metals each face has its own zero, its vacuum level, so a change of binding energy between faces includes that of their potentials, and spectra wouldn't show it as it stands. Members can differ in their site and coverage, and their own records have the known errors."], "members": [{"member": "α-cristobalite SiO₂(101) with 4.9 single silanols per nm²", "note": "1s of C in C4H8O, bonded to H, O and C, and to O of the surface; its sort is unchecked against measurements", "r²SCAN": 293.62, "HSE06": 293.72, "PBEsol": 293.54}, {"member": "hydroxylated anatase TiO₂(001), with 4.7 terminal OH per nm²", "note": "1s of C in C4H8O, bonded to H, O and C, and to O of the surface", "r²SCAN": 293.26, "HSE06": 293.37, "PBEsol": 293.2}], "agreement": {"margin": 0.1, "all methods": {"on_each_member's_sign": {"agree": 2, "disagree": 0}, "on_each_pair's_order": {"agree": 1, "disagree": 0}}, "HSE06 against r²SCAN": {"on_each_member's_sign": {"agree": 2, "disagree": 0}, "on_each_pair's_order": {"agree": 1, "disagree": 0}, "mean_difference": 0.105, "mean_absolute_difference_as_percent_of_the_mean_size": 0.0, "mean_absolute_difference_in_changes_between_members_as_percent_of_their_mean_size": 2.8}, "PBEsol against r²SCAN": {"on_each_member's_sign": {"agree": 2, "disagree": 0}, "on_each_pair's_order": {"agree": 1, "disagree": 0}, "mean_difference": -0.07, "mean_absolute_difference_as_percent_of_the_mean_size": 0.0, "mean_absolute_difference_in_changes_between_members_as_percent_of_their_mean_size": 5.6}}}, {"quantity": "shift from free butanal's C bonded to H, O and C, in eV", "methods_and_checks": ["Plane-wave PAW DFT in VASP 6.6.1, as the difference of total energies with and without a core hole, corrected on a surface for the hole's periodic images. Each functional takes the same structure, which r²SCAN+rVV10 in our DFT code relaxed, mostly from a learned potential's proposal. Each element's binding energies are tied to one measured line, so the functionals' agreement on their size shows little, and it's their changes between members that test them. The runs have a frozen core, and on our test molecules r²SCAN's 2p shifts of Al, Si, P and S were on average 6 to 7% larger than all-electron PySCF's, by up to 0.6 eV, and some metals' were off by as large a share or more. A small shift whose initial- and final-state parts nearly cancel can be off by a larger one. A member with unlike atoms of an element gives the sort that its note names. Unless the quantity names an element, that atom can be of another element from one member to the next, as the one that binds comes first. Outside metals each face has its own zero, its vacuum level, so a change of binding energy between faces includes that of their potentials, and spectra wouldn't show it as it stands. Members can differ in their site and coverage, and their own records have the known errors."], "members": [{"member": "α-cristobalite SiO₂(101) with 4.9 single silanols per nm²", "note": "1s of C in C4H8O, bonded to H, O and C, and to O of the surface; counted from free butanal's C bonded to H, O and C; its sort is unchecked against measurements", "r²SCAN": -0.04, "HSE06": -0.06, "PBEsol": -0.05}, {"member": "hydroxylated anatase TiO₂(001), with 4.7 terminal OH per nm²", "note": "1s of C in C4H8O, bonded to H, O and C, and to O of the surface; counted from free butanal's C bonded to H, O and C", "r²SCAN": -0.4, "HSE06": -0.42, "PBEsol": -0.39}], "agreement": {"margin": 0.1, "all methods": {"on_each_member's_sign": {"agree": 1, "disagree": 0, "too_close_to_tell": 1}, "on_each_pair's_order": {"agree": 1, "disagree": 0}}, "HSE06 against r²SCAN": {"on_each_member's_sign": {"agree": 1, "disagree": 0, "too_close_to_tell": 1}, "on_each_pair's_order": {"agree": 1, "disagree": 0}, "mean_difference": -0.02, "mean_absolute_difference_as_percent_of_the_mean_size": 9.1, "mean_absolute_difference_in_changes_between_members_as_percent_of_their_mean_size": 0.0}, "PBEsol against r²SCAN": {"on_each_member's_sign": {"agree": 1, "disagree": 0, "too_close_to_tell": 1}, "on_each_pair's_order": {"agree": 1, "disagree": 0}, "mean_difference": 0.0, "mean_absolute_difference_as_percent_of_the_mean_size": 4.5, "mean_absolute_difference_in_changes_between_members_as_percent_of_their_mean_size": 5.6}}}, {"quantity": "shift from free butanal's C bonded to 2 H and 2 C, in eV", "methods_and_checks": ["Plane-wave PAW DFT in VASP 6.6.1, as the difference of total energies with and without a core hole, corrected on a surface for the hole's periodic images. Each functional takes the same structure, which r²SCAN+rVV10 in our DFT code relaxed, mostly from a learned potential's proposal. Each element's binding energies are tied to one measured line, so the functionals' agreement on their size shows little, and it's their changes between members that test them. The runs have a frozen core, and on our test molecules r²SCAN's 2p shifts of Al, Si, P and S were on average 6 to 7% larger than all-electron PySCF's, by up to 0.6 eV, and some metals' were off by as large a share or more. A small shift whose initial- and final-state parts nearly cancel can be off by a larger one. A member with unlike atoms of an element gives the sort that its note names. Unless the quantity names an element, that atom can be of another element from one member to the next, as the one that binds comes first. Outside metals each face has its own zero, its vacuum level, so a change of binding energy between faces includes that of their potentials, and spectra wouldn't show it as it stands. Members can differ in their site and coverage, and their own records have the known errors."], "members": [{"member": "α-cristobalite SiO₂(101) with 4.9 single silanols per nm²", "note": "1s of C in C4H8O, bonded to 2 H and 2 C; counted from free butanal's C bonded to 2 H and 2 C (the one at 290.87 eV in r²SCAN, 1.52 and 1.52 Å from its heavy neighbours); its sort is unchecked against measurements. Of its like atoms that share a line, only the one with the hole gives the shift. They differ in the gas, so a step to another member can include a change of atom.", "r²SCAN": -0.74, "HSE06": -0.74, "PBEsol": -0.79}, {"member": "hydroxylated anatase TiO₂(001), with 4.7 terminal OH per nm²", "note": "1s of C in C4H8O, bonded to 2 H and 2 C; counted from free butanal's C bonded to 2 H and 2 C (the one at 290.87 eV in r²SCAN, 1.52 and 1.52 Å from its heavy neighbours). Of its like atoms that share a line, only the one with the hole gives the shift. They differ in the gas, so a step to another member can include a change of atom.", "r²SCAN": -0.84, "HSE06": -0.83, "PBEsol": -0.89}], "agreement": {"margin": 0.1, "all methods": {"on_each_member's_sign": {"agree": 2, "disagree": 0}, "on_each_pair's_order": {"agree": 0, "disagree": 0, "too_close_to_tell": 1}}, "HSE06 against r²SCAN": {"on_each_member's_sign": {"agree": 2, "disagree": 0}, "on_each_pair's_order": {"agree": 0, "disagree": 0, "too_close_to_tell": 1}, "mean_difference": 0.005, "mean_absolute_difference_as_percent_of_the_mean_size": 0.6, "mean_absolute_difference_in_changes_between_members_as_percent_of_their_mean_size": null}, "PBEsol against r²SCAN": {"on_each_member's_sign": {"agree": 2, "disagree": 0}, "on_each_pair's_order": {"agree": 0, "disagree": 0, "too_close_to_tell": 1}, "mean_difference": -0.05, "mean_absolute_difference_as_percent_of_the_mean_size": 6.3, "mean_absolute_difference_in_changes_between_members_as_percent_of_their_mean_size": null}}}, {"quantity": "shift from free butanal's C bonded to 3 H and C, in eV", "methods_and_checks": ["Plane-wave PAW DFT in VASP 6.6.1, as the difference of total energies with and without a core hole, corrected on a surface for the hole's periodic images. Each functional takes the same structure, which r²SCAN+rVV10 in our DFT code relaxed, mostly from a learned potential's proposal. Each element's binding energies are tied to one measured line, so the functionals' agreement on their size shows little, and it's their changes between members that test them. The runs have a frozen core, and on our test molecules r²SCAN's 2p shifts of Al, Si, P and S were on average 6 to 7% larger than all-electron PySCF's, by up to 0.6 eV, and some metals' were off by as large a share or more. A small shift whose initial- and final-state parts nearly cancel can be off by a larger one. A member with unlike atoms of an element gives the sort that its note names. Unless the quantity names an element, that atom can be of another element from one member to the next, as the one that binds comes first. Outside metals each face has its own zero, its vacuum level, so a change of binding energy between faces includes that of their potentials, and spectra wouldn't show it as it stands. Members can differ in their site and coverage, and their own records have the known errors."], "members": [{"member": "α-cristobalite SiO₂(101) with 4.9 single silanols per nm²", "note": "1s of C in C4H8O, bonded to 3 H and C; counted from free butanal's C bonded to 3 H and C; its sort is unchecked against measurements", "r²SCAN": -0.66, "HSE06": -0.65, "PBEsol": -0.7}, {"member": "hydroxylated anatase TiO₂(001), with 4.7 terminal OH per nm²", "note": "1s of C in C4H8O, bonded to 3 H and C; counted from free butanal's C bonded to 3 H and C", "r²SCAN": -0.81, "HSE06": -0.79, "PBEsol": -0.86}], "agreement": {"margin": 0.1, "all methods": {"on_each_member's_sign": {"agree": 2, "disagree": 0}, "on_each_pair's_order": {"agree": 1, "disagree": 0}}, "HSE06 against r²SCAN": {"on_each_member's_sign": {"agree": 2, "disagree": 0}, "on_each_pair's_order": {"agree": 1, "disagree": 0}, "mean_difference": 0.015, "mean_absolute_difference_as_percent_of_the_mean_size": 2.0, "mean_absolute_difference_in_changes_between_members_as_percent_of_their_mean_size": 6.7}, "PBEsol against r²SCAN": {"on_each_member's_sign": {"agree": 2, "disagree": 0}, "on_each_pair's_order": {"agree": 1, "disagree": 0}, "mean_difference": -0.045, "mean_absolute_difference_as_percent_of_the_mean_size": 6.1, "mean_absolute_difference_in_changes_between_members_as_percent_of_their_mean_size": 6.7}}}, {"quantity": "shift from the substrate's own line, of a surface atom that the species has changed, in eV", "methods_and_checks": ["Plane-wave PAW DFT in VASP 6.6.1, as the difference of total energies with and without a core hole, corrected on a surface for the hole's periodic images. Each functional takes the same structure, which r²SCAN+rVV10 in our DFT code relaxed, mostly from a learned potential's proposal. Each element's binding energies are tied to one measured line, so the functionals' agreement on their size shows little, and it's their changes between members that test them. The runs have a frozen core, and on our test molecules r²SCAN's 2p shifts of Al, Si, P and S were on average 6 to 7% larger than all-electron PySCF's, by up to 0.6 eV, and some metals' were off by as large a share or more. A small shift whose initial- and final-state parts nearly cancel can be off by a larger one. A member with unlike atoms of an element gives the sort that its note names. Unless the quantity names an element, that atom can be of another element from one member to the next, as the one that binds comes first. Outside metals each face has its own zero, its vacuum level, so a change of binding energy between faces includes that of their potentials, and spectra wouldn't show it as it stands. Members can differ in their site and coverage, and their own records have the known errors."], "members": [{"member": "α-cristobalite SiO₂(101) with 4.9 single silanols per nm²", "note": "2p3/2 of surface Si bonded to 3 O, and to O of the species; its sort is unchecked against measurements", "r²SCAN": -0.22, "HSE06": -0.21, "PBEsol": -0.21}, {"member": "hydroxylated anatase TiO₂(001), with 4.7 terminal OH per nm²", "note": "2p3/2 of surface Ti bonded to 4 O, and to O of the species", "r²SCAN": -0.36, "HSE06": -0.46, "PBEsol": -0.31}], "agreement": {"margin": 0.1, "all methods": {"on_each_member's_sign": {"agree": 2, "disagree": 0}, "on_each_pair's_order": {"agree": 0, "disagree": 0, "too_close_to_tell": 1}}, "HSE06 against r²SCAN": {"on_each_member's_sign": {"agree": 2, "disagree": 0}, "on_each_pair's_order": {"agree": 1, "disagree": 0}, "mean_difference": -0.045, "mean_absolute_difference_as_percent_of_the_mean_size": 19.0, "mean_absolute_difference_in_changes_between_members_as_percent_of_their_mean_size": 78.6}, "PBEsol against r²SCAN": {"on_each_member's_sign": {"agree": 2, "disagree": 0}, "on_each_pair's_order": {"agree": 0, "disagree": 0, "too_close_to_tell": 1}, "mean_difference": 0.03, "mean_absolute_difference_as_percent_of_the_mean_size": 10.3, "mean_absolute_difference_in_changes_between_members_as_percent_of_their_mean_size": 28.6}}}]}